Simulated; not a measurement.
{"film": "phosphosilicate glass with one P to eight Si", "guest": "Ti", "charge": "0", "method": "Plane-wave PAW DFT in our DFT code, at Γ, in fixed periodic cells with one added atom of the guest. Many starts were proposed by a learned potential, and r²SCAN found every structure here, with a cutoff of 330 eV, coarse grids and a held total spin. Energies are single points at those structures, with a free spin and the program's search for lower electronic states, in r²SCAN, r²SCAN+rVV10 and PBEsol at 570 eV, and in HSE06 and DD-PBE0 at 510 eV. (The cutoffs are smooth, and the program's warnings quote their upper ends, 10% higher.) Another method may prefer another site, spin or path than r²SCAN's. DD-PBE0 is PBE0 with 1/ε∞ of exact exchange, here 0.46. A full shell with a wide gap was tested for a magnetic state only in r²SCAN. There is no spin–orbit coupling, and no thermal or zero-point term. A cell's highest filled and lowest empty Kohn–Sham levels are given where they lie at the guest, shifted for its images, which can put them outside the gap.", "cells": "The film is modelled by 5 periodic cells, with no surface, which were chosen from 12 for a low energy and a wide gap. Each was built from chosen groups, with no dangling bond, by Wooten, Winer and Weaire's bond switching on our own rough springs, at a chosen 2.2 g/cm³, so its chemistry is assumed, and a deposited film has more defects. The learned potential PET-MAD-S 1.6 then relaxed each, with or without a brief anneal, and kept whichever of 50 or more local disturbances lowered it, and r²SCAN+rVV10 relaxed it to zero stress. This record uses 3 of them.", "check_against_measurements": "This film and charge haven't been checked. In the method's main check, which it missed, singly charged ions' barriers in SiO₂ and As₂Se₃ were about a quarter too low. Six looser comparisons were from 56% too low to 31% too high, and four disputed or doubtful measurements were missed by factors of 2 to 9.", "known_errors": "Cells' barriers scatter by a median 21% of their mean. A missed chain leaves a barrier too high, and a missed site too low. Searched twice as hard from another seed, 11 barriers under 2.8 eV moved by a mean of 7% (37% at worst). Higher ones are usually too high: 11 moved by a mean of 12% (39% at worst), mostly downwards. The RPA, at r²SCAN's structures, differed from 113 full shells' barriers by a mean of 4%, and VASP's r²SCAN from 14 barriers by 1%. In cells four times as large, 9 barriers at charge +1 moved by a mean of 1.4%, and 3 other saddles weren't found again. Real films have rarer and deeper traps, and other defects, than a few small cells do.", "film_alone": {"atoms_in_a_cell": {"Si": 32, "P": 4, "O": 74}, "density_g_per_cm3": 2.31, "r²SCAN_permittivity_at_Γ_as_a_median_of_three_cells": {"static": 4.0, "optical": 2.19}, "gap_at_Γ_eV": {"r²SCAN": 6.0, "r²SCAN+rVV10": 5.88, "PBEsol": 5.3, "HSE06": 7.1, "DD-PBE0": 10.04}}, "definitions": "A cell's barrier is the highest top on the lowest chain of hops found that takes the guest from its lowest site to a site at least 10 Å away, and counts from the lowest site. The search, in r²SCAN, pulled the guest from the low sites in many directions, ran elastic bands between some of them, converged the saddles that mattered, and relaxed to both sides of each. The other methods were run only at the first site and r²SCAN's one or two highest tops, so they can miss their own highest. It's that atom's own barrier, with no field and no other defect. The charge is the whole cell's, and the barrier has no correction for its images. The film's strain energy is that of its atoms as they stand, with the guest taken away, over the untouched film. Its lasting change compares the last site with the first, each emptied and relaxed. Two of the film's atoms count as bonded up to 0.33 Å over their covalent radii's sum, unless both are Si, Ge, B or P and they share two or more N, O or C neighbours. A bond is listed as broken or made only if their distance also changes by over 0.5 Å, and a metal's contacts with metals, Si or Ge aren't listed.", "this_charge's_mean_energy_over_the_stablest_at_mid-gap_eV": {"r²SCAN": 0.0, "HSE06": 0.6}, "mean_barrier_eV": {"r²SCAN": 4.47, "r²SCAN+rVV10": 4.46, "PBEsol": 4.45, "HSE06": 3.98, "DD-PBE0": 3.67}, "methods_spread_percent_of_r²SCAN's": 18, "methods_agree_on_the_cells'_order": false, "rates": {"about": "log₁₀ of the rate a second of such a move, from each method's mean barrier, with an assumed prefactor of 10¹³ a second, no field, and the film and the charge unchanged. An error of 0.2 eV is 1.5 powers of ten at 400 °C.", "100 °C": {"r²SCAN": -47.4, "r²SCAN+rVV10": -47.2, "PBEsol": -47.1, "HSE06": -40.8, "DD-PBE0": -36.6, "r²SCAN's_slowest_and_fastest_cells": [-52.4, -44.0]}, "400 °C": {"r²SCAN": -20.5, "r²SCAN+rVV10": -20.4, "PBEsol": -20.3, "HSE06": -16.8, "DD-PBE0": -14.5, "r²SCAN's_slowest_and_fastest_cells": [-23.3, -18.6]}}, "by_cell": {"cell 1": {"search": "7 paths that a learned potential proposed, 420 pulls (98 of them drawing together atoms of the film that had lost a bond) and 12 bands met 269 sites and 36 converged saddles, in 20,300 force calls, of which the last 7,345 gained little or nothing.", "barrier_eV": {"r²SCAN": 4.85, "r²SCAN+rVV10": 4.81, "PBEsol": 4.81, "HSE06": 4.32, "DD-PBE0": 3.85}, "r²SCAN": {"lowest_site": {"film's_bonds_changed": {"broken": {"P–O": 3}}, "neighbours_Å": "O 1.80, O 1.83, O 1.87, O 1.98, O 2.13", "guest's_Bader_charge_e": 2.28, "cell's_moment_μB": 2.0, "guest's_Hirshfeld_moment_μB": 0.3, "highest_filled_level": {"over_the_film's_valence_edge_eV": 2.62, "share_on_the_guest": 0.15}, "lowest_empty_level": {"over_the_film's_valence_edge_eV": 4.14, "share_on_the_guest": 0.45}, "film's_strain_energy_eV": 11.82, "atoms_within_3.6_Å_of_the_guest_xyz": "O -0.19 -1.71 -0.53; O 0.60 0.70 -1.58; O -1.70 0.75 0.14; O 1.64 0.61 0.93; O -0.08 -0.64 2.03; P 1.26 -0.01 2.28; Si -1.22 -2.89 -0.13; P -2.89 1.07 -0.80; O -2.28 0.91 -2.25; P 1.42 1.09 -2.86"}, "highest_top": {"distance_from_the_lowest_site_Å": 6.4, "film's_bonds_changed_since_then": {"broken": {"Si–O": 1}, "made": {"Si–O": 2, "P–O": 2}}, "neighbours_Å": "O 2.08, O 2.12, O 2.17, O 2.28, O 2.63", "guest's_Bader_charge_e": 1.6, "cell's_moment_μB": 2.0, "guest's_Hirshfeld_moment_μB": 1.78, "lowest_empty_level": {"over_the_film's_valence_edge_eV": 3.44, "share_on_the_guest": 0.86}, "film's_strain_energy_eV": 8.26, "atoms_within_3.6_Å_of_the_guest_xyz": "O -0.84 1.32 -1.38; O 0.28 -0.85 1.92; O 1.39 1.60 -0.44; O 0.07 -2.28 0.06; O -0.19 1.81 1.91; P 0.96 -2.21 1.42; Si 0.39 2.46 -1.45; Si 0.62 0.61 2.83; O 2.07 0.86 1.99; O 2.32 -1.73 0.85; Si 2.48 1.87 0.82; Si -2.18 0.86 -2.30; O -1.89 -0.62 -2.85"}, "hops": [{"top_eV": 1.29, "neighbours_at_the_top_Å": "O 1.86, O 1.93, O 2.00, O 2.29, O 2.33", "next_site_eV": 0.94, "neighbours_there_Å": "O 1.89, O 1.92, O 1.94, O 2.27, O 2.33", "guest_moves_Å": 2.0, "film's_largest_move_Å": 2.2, "lesser_sites_passed": 1}, {"top_eV": 2.06, "neighbours_at_the_top_Å": "O 1.99, O 2.05, O 2.14, O 2.37, O 2.77", "next_site_eV": 1.74, "neighbours_there_Å": "O 1.96, O 2.02, O 2.27, O 2.58", "guest_moves_Å": 1.9, "film's_largest_move_Å": 2.4, "lesser_sites_passed": 2}, {"top_eV": 3.82, "neighbours_at_the_top_Å": "O 1.92, O 2.26, O 2.27, O 2.35, O 2.46", "next_site_eV": 2.99, "neighbours_there_Å": "O 1.92, O 2.27, O 2.28, O 2.37, O 2.51", "guest_moves_Å": 2.5, "film's_largest_move_Å": 2.8, "lesser_sites_passed": 3}, {"top_eV": 3.41, "top_is": "the highest point of a pull or a band, as no saddle converged", "neighbours_at_the_top_Å": "O 1.95, O 2.16, O 2.42, O 2.43, O 2.61", "next_site_eV": 2.95, "neighbours_there_Å": "O 1.97, O 2.27, O 2.28, O 2.35, O 2.62", "guest_moves_Å": 1.0, "film's_largest_move_Å": 0.6}, {"top_eV": 4.85, "neighbours_at_the_top_Å": "O 2.08, O 2.12, O 2.17, O 2.28, O 2.63", "next_site_eV": 3.69, "neighbours_there_Å": "O 1.98, O 2.15, O 2.26, O 2.36, O 2.58", "guest_moves_Å": 3.9, "film's_largest_move_Å": 1.5, "lesser_sites_passed": 2}, {"top_eV": 3.93, "neighbours_at_the_top_Å": "O 1.93, O 2.13, O 2.21, O 2.85", "next_site_eV": 2.94, "neighbours_there_Å": "O 1.94, O 2.12, O 2.21, O 2.56", "guest_moves_Å": 2.0, "film's_largest_move_Å": 1.3, "lesser_sites_passed": 1}], "film's_bonds_changed_at_the_end": {"broken": {"Si–O": 1}, "made": {"Si–O": 1, "P–O": 2}}, "lasting_change_in_the_film_eV": -6.08}}, "cell 2": {"search": "7 paths that a learned potential proposed, 432 pulls (88 of them drawing together atoms of the film that had lost a bond) and 10 bands met 228 sites and 35 converged saddles, in 19,410 force calls, of which the last 7,561 gained little or nothing.", "barrier_eV": {"r²SCAN": 4.34, "r²SCAN+rVV10": 4.35, "PBEsol": 4.18, "HSE06": 3.93, "DD-PBE0": 3.86}, "r²SCAN": {"lowest_site": {"film's_bonds_changed": {"broken": {"P–O": 3}}, "neighbours_Å": "O 1.79, O 1.81, O 1.81, O 1.82", "guest's_Bader_charge_e": 2.3, "cell's_moment_μB": 2.0, "guest's_Hirshfeld_moment_μB": 0.15, "highest_filled_level": {"over_the_film's_valence_edge_eV": 2.41, "share_on_the_guest": 0.07}, "lowest_empty_level": {"over_the_film's_valence_edge_eV": 4.32, "share_on_the_guest": 0.43}, "film's_strain_energy_eV": 13.36, "atoms_within_3.6_Å_of_the_guest_xyz": "O 0.08 -1.38 -1.14; O -1.60 -0.10 0.83; O 0.05 1.56 -0.92; O 1.51 -0.12 1.00; Si 1.02 -1.57 -2.44; Si -2.43 -1.38 1.36; Si 2.15 0.62 2.26; P -0.81 2.86 -1.27; O -1.32 -2.47 1.89; O 2.54 -1.09 -2.09; O 1.71 2.20 2.24"}, "highest_top": {"distance_from_the_lowest_site_Å": 3.2, "film's_bonds_changed_since_then": {"made": {"P–O": 2}}, "neighbours_Å": "O 1.85, O 2.21, O 2.23, O 2.42", "guest's_Bader_charge_e": 1.46, "cell's_moment_μB": 2.0, "guest's_Hirshfeld_moment_μB": 1.81, "highest_filled_level": {"over_the_film's_valence_edge_eV": 3.46, "share_on_the_guest": 0.78}, "lowest_empty_level": {"over_the_film's_valence_edge_eV": 5.04, "share_on_the_guest": 0.81}, "film's_strain_energy_eV": 7.94, "atoms_within_3.6_Å_of_the_guest_xyz": "O -0.34 -1.82 -0.08; O 2.02 -0.52 0.73; O 1.57 1.35 -0.83; O -0.67 2.21 -0.73; P -0.19 -2.32 -1.66; Si 2.84 0.55 -0.18; Si 0.83 2.79 -1.06; Si 2.39 -2.22 0.55; O 1.91 -2.68 -0.85"}, "hops": [{"top_eV": 1.08, "neighbours_at_the_top_Å": "O 1.81, O 1.83, O 1.92, O 1.94", "next_site_eV": 0.77, "neighbours_there_Å": "O 1.81, O 1.84, O 1.98, O 2.08", "guest_moves_Å": 0.2, "film's_largest_move_Å": 2.6}, {"top_eV": 2.06, "neighbours_at_the_top_Å": "O 1.93, O 2.00, O 2.10, O 2.30, O 2.52", "next_site_eV": 1.82, "neighbours_there_Å": "O 1.95, O 2.12, O 2.23, O 2.26, O 2.35", "guest_moves_Å": 0.9, "film's_largest_move_Å": 2.7}, {"top_eV": 4.34, "neighbours_at_the_top_Å": "O 1.85, O 2.21, O 2.23, O 2.42", "next_site_eV": 3.77, "neighbours_there_Å": "O 1.66, O 2.33, O 2.48, O 2.74", "guest_moves_Å": 3.8, "film's_largest_move_Å": 4.2, "lesser_sites_passed": 2}, {"top_eV": 4.04, "top_is": "the highest point of a pull or a band, as no saddle converged", "neighbours_at_the_top_Å": "O 1.65, O 2.38, O 2.50", "next_site_eV": 3.37, "neighbours_there_Å": "O 1.75, O 2.30, O 2.33, O 2.41", "guest_moves_Å": 0.5, "film's_largest_move_Å": 1.3, "lesser_sites_passed": 1}, {"top_eV": 4.18, "neighbours_at_the_top_Å": "O 1.64, O 2.33, O 2.53", "next_site_eV": 3.17, "neighbours_there_Å": "O 1.73, O 2.19, O 2.83", "guest_moves_Å": 3.0, "film's_largest_move_Å": 4.5}, {"top_eV": 4.04, "neighbours_at_the_top_Å": "O 1.63, O 2.29", "next_site_eV": 3.25, "neighbours_there_Å": "O 1.67, O 2.29, O 2.34, O 2.75, O 2.84", "guest_moves_Å": 3.7, "film's_largest_move_Å": 2.8, "lesser_sites_passed": 3}], "film's_bonds_changed_at_the_end": {"broken": {"P–O": 1}, "made": {"P–O": 3}}, "lasting_change_in_the_film_eV": -0.02}}, "cell 3": {"search": "10 paths that a learned potential proposed, 500 pulls (87 of them drawing together atoms of the film that had lost a bond) and 15 bands met 326 sites and 44 converged saddles, in 25,019 force calls, of which the last 7,539 gained little or nothing.", "barrier_eV": {"r²SCAN": 4.22, "r²SCAN+rVV10": 4.24, "PBEsol": 4.38, "HSE06": 3.68, "DD-PBE0": 3.31}, "r²SCAN": {"lowest_site": {"film's_bonds_changed": {"broken": {"P–O": 3}, "made": {"Si–O": 1}}, "neighbours_Å": "O 1.78, O 1.82, O 1.86, O 1.88, O 2.24", "guest's_Bader_charge_e": 2.32, "cell's_moment_μB": 2.0, "guest's_Hirshfeld_moment_μB": 0.2, "highest_filled_level": {"over_the_film's_valence_edge_eV": 2.72, "share_on_the_guest": 0.08}, "lowest_empty_level": {"over_the_film's_valence_edge_eV": 4.47, "share_on_the_guest": 0.4}, "film's_strain_energy_eV": 13.28, "atoms_within_3.6_Å_of_the_guest_xyz": "O 1.17 -1.13 0.74; O -0.47 1.11 1.37; O -1.59 -0.96 0.00; O 1.06 1.25 -0.92; O -0.31 -1.01 -1.98; Si -1.47 -2.10 -1.15; Si 1.98 2.53 -0.70; P -1.11 2.12 2.38; Si 2.18 -2.17 1.41; O -0.39 -3.31 -1.00; Si 0.07 -0.66 -3.51"}, "highest_top": {"distance_from_the_lowest_site_Å": 3.6, "film's_bonds_changed_since_then": {"broken": {"Si–O": 1}, "made": {"P–O": 2}}, "neighbours_Å": "O 1.95, O 2.28, O 2.30, O 2.38, O 2.46, O 2.66, O 2.80", "guest's_Bader_charge_e": 1.56, "cell's_moment_μB": 2.0, "guest's_Hirshfeld_moment_μB": 1.68, "highest_filled_level": {"over_the_film's_valence_edge_eV": 3.73, "share_on_the_guest": 0.79}, "lowest_empty_level": {"over_the_film's_valence_edge_eV": 4.96, "share_on_the_guest": 0.83}, "film's_strain_energy_eV": 7.4, "atoms_within_3.6_Å_of_the_guest_xyz": "O 0.61 -0.54 1.77; O 0.72 -2.04 -0.73; O -1.51 -1.10 -1.33; O 0.20 2.13 -1.05; O -2.05 1.37 -0.01; O 1.78 0.31 -1.95; Si 1.14 0.81 2.42; O 0.11 2.00 1.96; Si -0.85 -2.54 -0.83; Si -1.44 2.12 -1.34; Si 1.70 1.95 -1.77; O -1.22 -2.85 0.66; Si -1.48 -0.45 -2.85; O 2.63 0.94 1.71; O -1.67 1.14 -2.60; O 3.07 -1.30 0.28; Si 2.16 -2.57 -0.10; O -0.04 -0.86 -3.44"}, "hops": [{"top_eV": 1.66, "neighbours_at_the_top_Å": "O 1.89, O 2.05, O 2.08, O 2.13, O 2.23", "next_site_eV": 1.18, "neighbours_there_Å": "O 1.95, O 2.05, O 2.20, O 2.23, O 2.42", "guest_moves_Å": 1.3, "film's_largest_move_Å": 3.0, "lesser_sites_passed": 2}, {"top_eV": 4.22, "neighbours_at_the_top_Å": "O 1.95, O 2.28, O 2.30, O 2.38, O 2.46, O 2.66, O 2.80", "next_site_eV": 1.44, "neighbours_there_Å": "O 1.88, O 1.91, O 2.08", "guest_moves_Å": 6.6, "film's_largest_move_Å": 1.3, "lesser_sites_passed": 6}, {"top_eV": 3.9, "top_is": "the highest point of a pull or a band, as no saddle converged", "neighbours_at_the_top_Å": "O 2.00, O 2.02, O 2.16, O 2.28", "next_site_eV": 2.37, "neighbours_there_Å": "O 1.97, O 2.04, O 2.11, O 2.36, O 2.44", "guest_moves_Å": 1.5, "film's_largest_move_Å": 1.3, "lesser_sites_passed": 1}, {"top_eV": 4.16, "neighbours_at_the_top_Å": "O 1.79, O 2.21, O 2.27", "next_site_eV": 2.87, "neighbours_there_Å": "O 1.77, O 2.25, O 2.26, O 2.46", "guest_moves_Å": 4.6, "film's_largest_move_Å": 3.1, "lesser_sites_passed": 2}, {"top_eV": 3.97, "neighbours_at_the_top_Å": "O 1.64, O 2.47, O 2.61, O 2.68", "next_site_eV": 2.79, "neighbours_there_Å": "O 1.84, O 2.11, O 2.24, O 2.36, O 2.48, O 2.77", "guest_moves_Å": 5.2, "film's_largest_move_Å": 5.1, "lesser_sites_passed": 2}, {"top_eV": 3.29, "top_is": "a site with next to no barrier beside it", "neighbours_at_the_top_Å": "O 1.83, O 2.16, O 2.19, O 2.38, O 2.50", "next_site_eV": 3.29, "neighbours_there_Å": "O 1.83, O 2.16, O 2.19, O 2.38, O 2.50", "guest_moves_Å": 1.2, "film's_largest_move_Å": 0.9}], "film's_bonds_changed_at_the_end": {"broken": {"Si–O": 3}, "made": {"Si–O": 3, "P–O": 2}}, "lasting_change_in_the_film_eV": -1.22}}}, "doubts": ["Some of these results are doubtful; see the notes after them."], "notes_on_the_results": {"doubts": ["At the highest top in cell 3, in r²SCAN, r²SCAN+rVV10 and PBEsol, an electron lies in the film, away from the guest.", "At the highest top in cell 3, the program questions the state or energy in PBEsol (changed_orbitals)."]}, "run_times": ["further relaxations at one charge, in r²SCAN at the searches' cutoff, in our DFT code, 3 runs (111 atoms): 132 to 158 s each on one H100.", "a stretch of the search for hops, in r²SCAN at the searches' cutoff, in our DFT code, 9 runs (111 atoms): 508 to 4,236 s each on one H100.", "searches for saddles and their ends with a learned potential, and not DFT, 6 runs (111 atoms): 571 to 786 s each on one shared H100.", "saddles from proposed paths, in r²SCAN at the searches' cutoff, in our DFT code, 3 runs (111 atoms): 408 to 709 s each on one H100.", "bands that could complete a lower chain, in r²SCAN at the searches' cutoff, in our DFT code, 3 runs (111 atoms): 28 to 190 s each on one H100.", "single points in r²SCAN, with the search for lower states, in our DFT code, 12 runs (110 to 111 atoms): 105 to 1,984 s each on 8 vCPUs (AMD EPYC 9755).", "single points in r²SCAN, then r²SCAN+rVV10, then PBEsol, with the search for lower states, in our DFT code, 8 runs (111 atoms): 286 to 507 s each on 8 vCPUs (AMD EPYC 9755).", "single points in HSE06, then DD-PBE0, with the search for lower states, in our DFT code, 8 runs (111 atoms): 30 to 50 s each on one H100.", "relaxations of the film with the guest taken out, in r²SCAN at the searches' cutoff, in our DFT code, 3 runs (110 atoms): 342 to 545 s each on 4 vCPUs (AMD EPYC 9755)."]}